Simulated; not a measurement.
{"series": "CoCl* → Co* + Cl*, on the clean faces of conductors", "what_changes": "the face", "about": "These values are gathered from the members' own records, and the series may have further members that aren't given here. A pair of members is compared in the methods that have both. The methods disagree on it if two put it in opposite orders, each by more than any stated margin, and it's otherwise too close to tell if one is within that margin. Signs are counted likewise. A percentage is null where the mean size is within the margin. Agreement between methods doesn't show that they're right.", "quantities": [{"quantity": "the reaction's energy, in eV", "methods_and_checks": ["Plane-wave PAW DFT. rev-vdW-DF2 made the structures and vibrations, from starts that learned potentials proposed, and r²SCAN+rVV10, optB88-vdW and RPBE are single points on those structures. optB88-vdW is close kin to rev-vdW-DF2, so their agreement shows little, and RPBE has no dispersion, so it binds large fragments too weakly. A star marks what is adsorbed. Each fragment is alone in its cell on a clean face, where a film that grows is crowded and rough. Energies are electronic, with no zero-point energy unless they say so. Against 9 binding energies of H, O and small molecules on Ru, Rh and Ir, derived from measurements, the mean absolute error was 0.33 eV (29% of the mean size) in rev-vdW-DF2, 0.49 (43%) in r²SCAN+rVV10, 0.33 (29%) in optB88-vdW and 0.29 (25%) in RPBE. In rev-vdW-DF2, all of them were too strong. RPBE's error is mostly that of NH₃ and two alkanes, which it binds too weakly or not at all. In rev-vdW-DF2, 7 differences between them of over 0.2 eV (0.61 on average) were 25% off, and 100% had the right sign. So rev-vdW-DF2 missed our pass mark (0.2 eV and 25%, with differences under 50% off and 85% right in sign). Trends between faces are barely tested. No measured case had a halogen, a precursor or a large ligand, or was on Mo or a compound. In all 26 whole reactions that were checked against tabulated enthalpies (of metal halides, carbonyls and RuO₄), all four methods put the way from the gaseous precursor to the film too far uphill, by a mean 1.6 to 1.9 eV a molecule (47% to 57% of the mean size). Their spread doesn't show this error, and how it's shared among the steps is unknown."], "members": [{"member": "Co(0001)", "rev-vdW-DF2": -0.14, "r²SCAN+rVV10": -0.17, "optB88-vdW": -0.09, "RPBE": 0.21}, {"member": "CoAl(110)", "note": "CoCl* has a moment, but r²SCAN+rVV10 would make the whole slab a magnet. So that method ran without spin, and its energy includes rev-vdW-DF2's change with spin, of -0.49 eV. CoCl* had the program's warning on its electronic state: lower energy magnetic state. Co* has a moment, but r²SCAN+rVV10 would make the whole slab a magnet. So that method ran without spin, and its energy includes rev-vdW-DF2's change with spin, of -0.68 eV. Co* has a moment in RPBE that differs from rev-vdW-DF2's by over 2 μB, so that energy may include the slab's own magnetism. Co* had the program's warning on its electronic state: unconfirmed state.", "rev-vdW-DF2": -0.03, "optB88-vdW": 0.03, "RPBE": 0.27}, {"member": "CoSi(100)", "note": "CoCl* has a moment, but r²SCAN+rVV10 would make the whole slab a magnet. So that method ran without spin, and its energy includes rev-vdW-DF2's change with spin, of -0.07 eV. Co* has a moment, but r²SCAN+rVV10 would make the whole slab a magnet. So that method ran without spin, and its energy includes rev-vdW-DF2's change with spin, of -0.08 eV.", "rev-vdW-DF2": 0.78, "r²SCAN+rVV10": 0.9, "optB88-vdW": 0.78, "RPBE": 0.73}, {"member": "CoSi₂(110)", "rev-vdW-DF2": -0.51, "r²SCAN+rVV10": -0.54, "optB88-vdW": -0.54, "RPBE": -0.55}, {"member": "CoSi₂(111)", "rev-vdW-DF2": -0.01, "r²SCAN+rVV10": -0.33, "optB88-vdW": 0.01, "RPBE": 0.02}]}, {"quantity": "the barrier, as the rise from the reactants to the highest of them, the top and the products, in eV", "methods_and_checks": ["Plane-wave PAW DFT. rev-vdW-DF2 made the structures and vibrations, from starts that learned potentials proposed, and r²SCAN+rVV10, optB88-vdW and RPBE are single points on those structures. optB88-vdW is close kin to rev-vdW-DF2, so their agreement shows little, and RPBE has no dispersion, so it binds large fragments too weakly. A star marks what is adsorbed. Each fragment is alone in its cell on a clean face, where a film that grows is crowded and rough. Energies are electronic, with no zero-point energy unless they say so. Against 15 barriers of small molecules on Ru, Rh, Ir and NiAl, derived from measurements (three are those of functionals that match molecular beams, one of them RPBE), the mean absolute error was 0.41 eV (46% of the mean size) in rev-vdW-DF2, 0.50 (55%) in r²SCAN+rVV10, 0.35 (39%) in optB88-vdW and 0.16 (18%) in RPBE. On average rev-vdW-DF2 put the 7 from the gas 0.56 eV (77%) too low, the 5 splittings on the surface 0.29 eV (31%) too low and the 3 recombinations 0.28 eV (22%) too high. In rev-vdW-DF2, 29 differences between them of over 0.2 eV (0.87 on average) were 58% off, and 86% had the right sign. So rev-vdW-DF2 missed our pass mark (0.2 eV and 25%, with differences under 50% off and 85% right in sign). RPBE met it. Trends between faces are barely tested. No measured case had a halogen, a precursor or a large ligand, or was on Mo or a silicide. In all 26 whole reactions that were checked against tabulated enthalpies (of metal halides, carbonyls and RuO₄), all four methods put the way from the gaseous precursor to the film too far uphill, by a mean 1.6 to 1.9 eV a molecule (47% to 57% of the mean size). Their spread doesn't show this error, and how it's shared among the steps is unknown."], "members": [{"member": "Co(0001)", "note": "On a rigid slab the saddle has no imaginary mode, so its lowest one is left out of the rates.", "rev-vdW-DF2": 0.14, "r²SCAN+rVV10": 0.06, "optB88-vdW": 0.18, "RPBE": 0.5}, {"member": "CoAl(110)", "note": "CoCl* has a moment, but r²SCAN+rVV10 would make the whole slab a magnet. So that method ran without spin, and its energy includes rev-vdW-DF2's change with spin, of -0.49 eV. CoCl* had the program's warning on its electronic state: lower energy magnetic state. Co* has a moment, but r²SCAN+rVV10 would make the whole slab a magnet. So that method ran without spin, and its energy includes rev-vdW-DF2's change with spin, of -0.68 eV. Co* has a moment in RPBE that differs from rev-vdW-DF2's by over 2 μB, so that energy may include the slab's own magnetism. Co* had the program's warning on its electronic state: unconfirmed state. The top has a moment, but r²SCAN+rVV10 would make the whole slab a magnet. So that method ran without spin, and its energy includes rev-vdW-DF2's change with spin, of -0.49 eV. The top had the program's warning on its electronic state: lower energy magnetic state, unconfirmed state.", "r²SCAN+rVV10": 0.41, "optB88-vdW": 0.47, "RPBE": 0.76}, {"member": "CoSi(100)", "note": "CoCl* has a moment, but r²SCAN+rVV10 would make the whole slab a magnet. So that method ran without spin, and its energy includes rev-vdW-DF2's change with spin, of -0.07 eV. Co* has a moment, but r²SCAN+rVV10 would make the whole slab a magnet. So that method ran without spin, and its energy includes rev-vdW-DF2's change with spin, of -0.08 eV. The top has a moment, but r²SCAN+rVV10 would make the whole slab a magnet. So that method ran without spin, and its energy includes rev-vdW-DF2's change with spin, of -0.11 eV.", "rev-vdW-DF2": 0.8, "r²SCAN+rVV10": 0.92, "optB88-vdW": 0.79, "RPBE": 0.74}, {"member": "CoSi₂(110)", "r²SCAN+rVV10": 0.11, "optB88-vdW": 0.0, "RPBE": 0.0}, {"member": "CoSi₂(111)", "r²SCAN+rVV10": 0.17, "optB88-vdW": 0.46, "RPBE": 0.52}]}]}